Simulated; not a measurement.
{"subject": "Diffusion of one Ir adatom on monolayer 1T-PtSe₂", "series": ["Adatoms on monolayer 1T-PtSe₂, in which the adatom changes", "Ir adatoms on free-standing monolayers, in which the monolayer changes"], "substrate": "The cell has Pt₁₆Se₃₂ and one adatom, in 14.74 × 14.74 Å at 60°, and is 18.2 Å high. The sheet is free-standing, with no atom held, and its unstrained r²SCAN+rVV10 lattice constant is 3.684 Å. The clean slab was relaxed in each semilocal method, also from one random shake, which found nothing lower by over 0.02 eV.", "method": {"r²SCAN+rVV10": "Plane-wave PAW in the DFT code, with a cutoff of 570 eV (the middle of a smooth one), 2 × 2 k-points centred on Γ, Gaussian smearing of 0.01 eV extrapolated to zero, and a dipole correction. Spin is collinear, with a free moment. Each site and saddle is converged to 0.03 eV/Å on DFT's own forces, and each saddle's DFT curvature along its path is negative or nearly zero, unless a doubt says otherwise. Forces had an SCF tolerance of 1e-6 eV an atom, which is looser than the default. Each energy had the default, and the program's search for lower electronic states.", "rev-vdW-DF2": "Converged in the same way at its own lattice constant (+0.9%), with a cutoff of 420 eV. r²SCAN+rVV10's points didn't give its barriers, so it had a search of its own, from those paths.", "PBEsol": "Converged in the same way at its own lattice constant (+0.4%), with a cutoff of 420 eV. r²SCAN+rVV10's points didn't give its barriers, so it had a search of its own, from those paths.", "HSE06+D3(BJ)": "Single points on r²SCAN+rVV10's structures, at 420 eV, with the search for lower electronic states. D3 has its published weights, under which its coefficients can jump along a path, so the barriers are HSE06's without it. Only each route's highest saddle was repeated.", "search": "The learned potential PET-MAD-S v1.6.0, corrected to this case's 45 r²SCAN+rVV10 points, proposed the structures. From 8 unlike places it found 4 sites and traced 8 paths between sites. Exchange with the surface's atoms isn't covered. Every energy here is DFT's, but which sites a saddle joins, and the stability of each point in other directions, rest on that corrected potential.", "left_out": "The energies have no zero-point or thermal part, and no spin–orbit coupling. The cell is neutral, and the surface has no defects but those named."}, "known_errors": ["Against 87 measured barriers on flat faces, mostly of metals, r²SCAN+rVV10's median error is 26% (0.08 eV), more often too high than too low, which misses our mark of 20%. Between cases that share an adatom or a substrate and differ by over 0.1 eV, it has the right order in 169 of 186 pairs, with a mean error of 47% of the mean difference. The measurements have errors too, and those of different laboratories sometimes differ severalfold. Only 9 of them aren't on metals (Ge(001), Si(001), TiO2(110), graphene), and there the median error is 31% (0.09 eV), or 26% in PBEsol.", "Against 26 measured adsorption energies of metal atoms, nearly all on metals, r²SCAN+rVV10's median error is 26% (0.53 eV; always guessing the measured median gives 15%), and it binds too strongly in 21. That misses our mark of 10%.", "A harder search from other starts, begun on another potential, was made for 10 random cases of this sort. It changed 1 of 8 barriers by over 0.03 eV (+0.03 eV), and 1 more had a value in only one of the searches. Rearranged structures are only met by chance, and it met one over 0.1 eV below the usual search's lowest in none of those cases. In one its lowest site was 0.4 eV (15%) higher.", "In 5 random cases on sheets, a wider cell changed barriers by a mean of 0.01 eV (2% of their mean size) and at most 0.02 eV, and adsorption energies by a mean of 0.03 eV (1% of their mean size) and at most 0.08 eV. In 1 case the larger cell gave no barrier."], "meanings": "An adsorption energy is from the clean slab and the free atom, and is negative where the atom binds. A barrier for hopping is the highest saddle on the lowest route that was found from the adatom's lowest site to a copy of it, less that site's energy. A structure counts as rearranged, and not as a site, if an atom of the slab has left its place, or if the adatom lies over 2 Å below where it would touch the slab from above (by covalent radii).", "doubts": ["Some of these results are doubtful; see the notes after them."], "energies_eV": {"barrier for hopping, in the easiest direction": {"r²SCAN+rVV10": 1.221, "rev-vdW-DF2": 0.866, "HSE06": 1.017}, "adsorption energy": {"r²SCAN+rVV10": -3.834, "rev-vdW-DF2": -3.939, "PBEsol": -4.762, "HSE06+D3(BJ)": -3.443}, "adsorption energy in the rearranged structure": {"r²SCAN+rVV10": -4.475}}, "not_found": ["PBEsol has no barrier for hopping in the easiest direction, as the paths that were tried lead down into a rearranged structure."], "agreement_between_methods": ["They agree on the sign of each energy that more than one of them gives."], "routes_in_r²SCAN+rVV10": {"barrier for hopping, in the easiest direction": "Routes of this height span the whole plane. On the corrected potential one of them has 3 moves, of 1.1, 2.9 and 1.1 Å, and advances by (1.8, -3.2) Å."}, "sites_and_saddles_in_r²SCAN+rVV10": {"lowest site": {"nearest_neighbours_A": "2 Se at 2.35, 1 Se at 2.36, 1 Pt at 2.63", "height_over_the_clean_slab's_outermost_atom_A": -0.09, "most_displaced_atom_of_the_slab": "Pt, by 1.36 Å, with its neighbours 2 Se at 2.37, 1 Se at 2.39, 1 Ir at 2.63 Å", "adatom's_Bader_charge_e": 0.17, "adatom's_Hirshfeld_moment_muB": 0.52, "cell's_moment_muB": 1.0, "highest_filled_and_lowest_empty_level_at_the_sampled_k_points_from_the_vacuum_eV": {"r²SCAN+rVV10": [-5.31, -5.17], "HSE06+D3(BJ)": [-5.5, -4.92]}, "atoms_around_the_adatom_A": "Ir 0.00 0.00 0.00; Se -0.46 -2.28 0.32; Se 1.75 1.54 0.32; Se -2.03 1.17 0.23; Pt -0.51 0.29 -2.56; Se 1.56 -0.90 -2.57; Pt 1.49 -3.01 -1.15; Pt 3.35 0.21 -1.15; Se -0.05 2.61 -2.77; Se -2.29 -1.26 -2.77; Se 3.35 -1.93 0.17; Pt -3.84 0.07 -1.25; Pt -1.98 3.29 -1.24; Pt -2.17 -3.19 -1.22; Pt 1.68 3.47 -1.22"}, "saddle of the hop": {"energy_over_the_lowest_site_eV": 1.221, "place": "0.6 Å from the site above a chalcogen of the lower plane", "nearest_neighbours_A": "2 Se at 2.31", "height_over_the_clean_slab's_outermost_atom_A": 1.55, "most_displaced_atom_of_the_slab": "Se, by 0.18 Å", "adatom's_Bader_charge_e": -0.05, "adatom's_Hirshfeld_moment_muB": 0.51, "cell's_moment_muB": 1.0, "highest_filled_and_lowest_empty_level_at_the_sampled_k_points_from_the_vacuum_eV": {"r²SCAN+rVV10": [-5.14, -4.89], "HSE06+D3(BJ)": [-5.2, -4.79]}, "adatom's_rough_share_of_the_motion_along_the_path": 0.87, "atoms_around_the_adatom_A": "Ir 0.00 0.00 0.00; Se 1.69 -0.34 -1.54; Se -1.69 -0.34 -1.55; Se 0.00 2.75 -1.55; Pt 0.00 -1.49 -2.98; Pt -1.83 1.73 -2.90; Pt 1.83 1.73 -2.90; Se 0.00 -3.59 -1.59"}, "other site 1": {"energy_over_the_lowest_site_eV": 0.287, "nearest_neighbours_A": "1 Se at 2.28, 2 Se at 2.49, 1 Pt at 2.56", "height_over_the_clean_slab's_outermost_atom_A": 0.89, "most_displaced_atom_of_the_slab": "Se, by 0.76 Å", "adatom's_Bader_charge_e": 0.04, "adatom's_Hirshfeld_moment_muB": 0.52, "cell's_moment_muB": 1.0, "highest_filled_and_lowest_empty_level_at_the_sampled_k_points_from_the_vacuum_eV": {"r²SCAN+rVV10": [-5.13, -4.93]}, "atoms_around_the_adatom_A": "Ir 0.00 0.00 0.00; Se 1.95 1.13 -0.38; Se -2.19 0.76 -0.91; Se -0.44 -2.27 -0.91; Pt -0.57 -0.33 -2.47; Pt 3.32 -0.19 -2.10; Pt 1.49 2.98 -2.10; Se 1.51 -1.23 -3.49; Se -0.31 1.92 -3.49; Se 3.31 -2.34 -0.83; Se -0.38 4.04 -0.83"}, "rearranged structure": {"energy_over_the_lowest_site_eV": -0.641, "place": "beneath the surface", "nearest_neighbours_A": "1 Se at 2.42, 1 Se at 2.44, 1 Se at 2.45, 1 Se at 2.52, 1 Pt at 2.53, 1 Se at 2.55", "height_over_the_clean_slab's_outermost_atom_A": -1.18, "most_displaced_atom_of_the_slab": "Pt, by 2.36 Å, with its neighbours 1 Se at 2.29, 1 Se at 2.50, 1 Ir at 2.53 Å", "adatom's_Bader_charge_e": 0.32, "adatom's_Hirshfeld_moment_muB": 0.32, "cell's_moment_muB": 1.0, "highest_filled_and_lowest_empty_level_at_the_sampled_k_points_from_the_vacuum_eV": {"r²SCAN+rVV10": [-5.63, -5.38]}, "atoms_around_the_adatom_A": "Ir 0.00 0.00 0.00; Se -1.79 0.99 1.30; Se 0.15 -2.16 1.11; Se 1.95 0.94 1.14; Se -1.80 -1.10 -1.38; Pt 0.81 -0.05 -2.39; Se 0.04 2.12 -1.41; Se 2.51 -1.50 -1.90; Pt -1.81 3.12 -0.01; Pt -3.64 -0.06 -0.01; Pt 1.94 3.11 -0.12; Pt -1.74 -3.26 -0.11; Pt 3.81 -0.13 -0.22; Pt 1.98 -3.30 -0.22"}}, "in_the_other_searches": {"rev-vdW-DF2": {"lowest site": {"nearest_neighbours_A": "1 Se at 2.29, 2 Se at 2.50, 1 Pt at 2.60", "size_of_the_adatom's_moment_muB": 0.37}, "saddle of the easiest hop": {"place": "0.6 Å from the site above a chalcogen of the lower plane", "nearest_neighbours_A": "2 Se at 2.32", "size_of_the_adatom's_moment_muB": 0.0}}, "PBEsol": {"lowest site": {"nearest_neighbours_A": "2 Se at 2.35, 1 Se at 2.44, 1 Se at 2.59, 1 Pt at 2.69, 1 Pt at 2.70, 1 Pt at 2.71", "size_of_the_adatom's_moment_muB": 0.11}}}, "clean_surface": {"band_edges_on_a_Γ_centred_3x3_mesh_from_the_vacuum_eV": {"r²SCAN+rVV10": [-5.95, -4.36], "HSE06+D3(BJ)": [-6.08, -4.12]}, "the_same_at_the_k_points_of_the_adatom's_runs,_which_can_miss_the_edges": {"r²SCAN+rVV10": [-5.95, -4.35], "HSE06+D3(BJ)": [-6.08, -4.12]}}, "free_atom": {"moment_muB": {"r²SCAN+rVV10": 3.0, "rev-vdW-DF2": 3.0, "PBEsol": 3.0, "HSE06+D3(BJ)": 3.0}}, "notes_on_the_results": {"doubts": ["The search met a structure in which the atom has gone beneath the surface, or displaced or reacted with its atoms, and which is 0.64 eV lower in r²SCAN+rVV10, 0.86 eV lower in rev-vdW-DF2 and 0.56 eV lower in PBEsol. So any barriers are those of a metastable adatom, and the barrier to that structure, which wasn't calculated, may be lower.", "In r²SCAN+rVV10 a path between sites that is lower than the hop leads down into a rearranged structure, on the corrected potential. It wasn't counted as a hop, so the atom may well sink or react before it hops, and no rates are given."]}, "run_times": ["r²SCAN+rVV10 scan of a sheet's lattice constant in the DFT code (3 atoms): 21 s on 8 vCPUs (AMD EPYC).", "r²SCAN+rVV10 relaxation of a clean slab (48 atoms): 189 s on 16 vCPUs (AMD EPYC).", "search for sites and paths on the learned potential PET-MAD-S v1.6.0 (49 atoms): 105 s on 8 vCPUs (AMD EPYC).", "r²SCAN+rVV10 single points that steer the search in the DFT code, 6 runs (49 atoms): 259 to 623 s each on 16 vCPUs (AMD EPYC 9755, Intel Xeon).", "search for sites and paths on the learned potential PET-MAD-S v1.6.0, corrected to the DFT points so far, 10 runs (49 atoms): 154 to 2,272 s each on 8 vCPUs (AMD EPYC).", "r²SCAN+rVV10 points that settle a minimum, and its search for lower states, in the DFT code, 5 runs (49 atoms): 661 to 1,487 s each on 16 vCPUs (AMD EPYC, Intel Xeon).", "r²SCAN+rVV10 points that settle a saddle, and its search for lower states, in the DFT code, 2 runs (49 atoms): 828 to 998 s each on 16 vCPUs (AMD EPYC, Intel Xeon).", "r²SCAN+rVV10 single point of a clean slab, with the search for lower states, in the DFT code (48 atoms): 529 s on 16 vCPUs (Intel Xeon).", "r²SCAN+rVV10 states of a free atom in the DFT code (1 atoms): 242 s on 8 vCPUs (AMD EPYC).", "r²SCAN+rVV10 single point of a clean slab, for its band edges, in the DFT code (48 atoms): 19 s on 32 vCPUs (Intel Xeon).", "r²SCAN+rVV10 single points for the adatom's vibrations in the DFT code, 2 runs (49 atoms): 319 to 344 s each on 16 vCPUs (AMD EPYC).", "rev-vdW-DF2 scan of a sheet's lattice constant in the DFT code (3 atoms): 20 s on 8 vCPUs (AMD EPYC).", "rev-vdW-DF2 relaxation of a clean slab, 2 runs (48 atoms): 35 to 145 s each on 16 vCPUs (Intel Xeon, Intel Xeon Platinum 8488C).", "rev-vdW-DF2 single point of a clean slab, with the search for lower states, in the DFT code (48 atoms): 95 s on 16 vCPUs (Intel Xeon).", "rev-vdW-DF2 states of a free atom in the DFT code (1 atoms): 164 s on 8 vCPUs (AMD EPYC).", "rev-vdW-DF2 points that settle a minimum, and its search for lower states, in the DFT code, 3 runs (49 atoms): 232 to 491 s each on 16 vCPUs (AMD EPYC, Intel Xeon).", "rev-vdW-DF2 points that settle a saddle, and its search for lower states, in the DFT code (49 atoms): 1,034 s on 16 vCPUs (Intel Xeon).", "rev-vdW-DF2 single points that steer the search in the DFT code, 2 runs (49 atoms): 48 to 288 s each on 16 vCPUs (AMD EPYC, Intel Xeon).", "PBEsol scan of a sheet's lattice constant in the DFT code (3 atoms): 13 s on 8 vCPUs (AMD EPYC).", "PBEsol relaxation of a clean slab, 2 runs (48 atoms): 21 to 378 s each on 16 vCPUs (AMD EPYC, Intel Xeon).", "PBEsol single point of a clean slab, with the search for lower states, in the DFT code (48 atoms): 104 s on 16 vCPUs (Intel Xeon).", "PBEsol states of a free atom in the DFT code (1 atoms): 30 s on 8 vCPUs (AMD EPYC).", "PBEsol points that settle a minimum, and its search for lower states, in the DFT code, 3 runs (49 atoms): 231 to 530 s each on 16 vCPUs (AMD EPYC, Intel Xeon).", "PBEsol points that settle a saddle, and its search for lower states, in the DFT code (49 atoms): 948 s on 16 vCPUs (Intel Xeon).", "PBEsol single points that steer the search in the DFT code, 4 runs (49 atoms): 67 to 222 s each on 16 vCPUs (Intel Xeon, Intel Xeon 6975P-C).", "search for sites and paths on the learned potential PET-MAD-S v1.6.0, corrected to the DFT points so far (49 atoms): 754 s on 16 vCPUs (Intel Xeon).", "HSE06+D3(BJ) single point of a clean slab, with the search for lower states, in the DFT code (48 atoms): 36 s on one H100.", "HSE06+D3(BJ) states of a free atom in the DFT code (1 atoms): 198 s on 8 vCPUs (AMD EPYC).", "HSE06+D3(BJ) single point of a clean slab, for its band edges, in the DFT code (48 atoms): 9 s on one H100.", "HSE06+D3(BJ) single points, with the search for lower states, in the DFT code (49 atoms): 2,184 s on 32 vCPUs (Intel Xeon)."]}